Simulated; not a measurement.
{"formula": "SrF2", "space_group": "Fm-3m", "property": "an insulator's quasiparticle gap, with spin–orbit coupling", "method": {"name": "G₀W₀ with spin–orbit coupling, starting from the crystal as relaxed in r²SCAN", "program": "dft", "run_in": "G₀W₀ with spin–orbit coupling", "as_run": ["G₀W₀ from r²SCAN, by the DFT code, on the structure that r²SCAN relaxed in the DFT code, with the screening's full dependence on frequency and without phonons. Each band edge is then moved as spin–orbit coupling moves it in r²SCAN."], "by_quantity": ["band gap, least direct gap: G₀W₀ from r²SCAN, plus r²SCAN's shift by spin–orbit coupling"], "in_general": "One step of many-body perturbation theory corrects the band edges, usually r²SCAN's. With elements beyond Ni, each then moves as spin–orbit coupling moves it in r²SCAN. Excitons and phonons are left out. On 23 heavy-atom crystals it missed measured gaps by 0.2 eV on average and 0.9 at worst, mostly too wide. Beyond those, CsF's was 0.8 too narrow. Copper's filled d levels make gaps about 1 eV too narrow, probably partly because our basis is incomplete. The DFT code calculates the quasiparticle levels, and r²SCAN's with and without the coupling. Our own scripts extrapolate the first in plane waves and k-points, interpolate them onto the crystal's denser bands, and add the coupling's effect.", "caveats": ["No parameter was fitted to measurement, but r²SCAN is G₀W₀'s usual start here because it came nearest to measured gaps in tests, which may have included this crystal."]}, "notes": ["G₀W₀ from r²SCAN, by the DFT code, on the structure that r²SCAN relaxed in the DFT code, with the screening's full dependence on frequency and without phonons. Each band edge is then moved as spin–orbit coupling moves it in r²SCAN."], "structure": {"cell": {"a": 5.791}, "sites": [["Sr", "4a", 0, 0, 0], ["F", "8c", 0.25, 0.25, 0.25]], "relaxed_in": "r²SCAN", "starting_structure": "a measured one from the Crystallography Open Database"}, "values": {"band_gap_by_G₀W₀_plus_r²SCAN's_shift_by_spin–orbit_coupling_in_eV": 11.08, "least_direct_gap_by_G₀W₀_plus_r²SCAN's_shift_by_spin–orbit_coupling_in_eV": 11.17, "excess_of_the_least_direct_gap_over_the_band_gap_by_G₀W₀_plus_r²SCAN's_shift_by_spin–orbit_coupling_in_eV": 0.09}, "notes_on_the_results": {"notes": ["Band gap in G₀W₀, with spin–orbit coupling: 11.08 eV, indirect, from X to Γ. The least direct gap is 11.17 eV, at Γ. Without the coupling the band gap is 11.08 eV. The steps and the error that follow are of that gap.", "In r²SCAN, G₀W₀'s two edge states lie 7.60 eV apart. With bare exact exchange in place of r²SCAN's exchange and correlation they would lie 18.7 eV apart, so screening takes back 7.6 eV. The quasiparticles' weights Z are 0.81 at the top and 0.90 at the bottom.", "Convergence: 128 k-points, with the screening and the empty bands cut off at 100 eV, give an unconverged 10.29 eV. Extrapolating the mesh, from 64 and 128 points, changes that by −0.01 eV. Extrapolating the basis, by runs with harder PAW files and cutoffs of up to 600 eV on a coarser mesh, changes it by +0.81 eV. The numerical error is about ±0.09 eV, mostly from the basis."], "on_the_method": {"caveats": ["The numerical error is about ±0.09 eV, mostly from the basis."], "uncertainty_of_the_calculation": {"band gap": "0.09 eV"}}}, "run_times": {"this_calculation": ["G₀W₀@r²SCAN quasiparticle energies with their ground state, 6 runs (3 atoms): from 2 s (2×2×2 k-mesh, 122 bands, 100 eV screening cutoff) to 5.2 min (2×2×2 k-mesh, 1,632 bands, 600 eV screening cutoff) on 4 vCPUs (Intel Xeon), summing to 7.0 min.", "r²SCAN+SOC single point with band energies (3 atoms, 6×6×6 k-mesh, with a search for the band edges over many further k-points): 10 s on 4 vCPUs (Intel Xeon).", "Together these used 29 vCPU-minutes."]}}